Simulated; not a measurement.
{"formula": "ScRhGe", "space_group": "P-62m", "property": "a calculation that gave no result", "of": {"calculation": "a search for hops in a learned potential", "settings": {"ion": "Ge", "by": "vacancy"}}, "method": {"name": "a search for hops in a learned potential, for the crystal as relaxed in r²SCAN", "program": "UPET 0.3.1, and the DFT code"}, "structure": {"cell": {"a": 6.664, "c": 3.837}, "sites": [["Sc", "3f", 0.4194, 0, 0], ["Rh", "3g", 0.7563, 0, 0.5], ["Ge", "1a", 0, 0, 0], ["Ge", "2d", "1/3", "2/3", 0.5]], "relaxed_in": "r²SCAN", "starting_structure": "a calculated one from the Materials Project"}, "ground_state": {"method": "r²SCAN", "program": "dft", "energy_above_hull_meV_per_atom": 0, "magnetic_order": "none"}, "notes_on_the_results": {"notes": ["No barrier is given for Ge by vacancies, since the lowest path that was found between Ge's own sites needs a hop of 3.85 Å, while Rh's lie 2.51 Å from them, so that a cycle of jumps through those, which isn't tried, may be lower. So DFT had no sound path to calculate. The search ran in the learned potential PET-MAD, in a supercell of 54 atoms that repeats every 10.2 Å, with the crystal's lattice held. The vacancy and its saddles were then relaxed again in a cell of 324 atoms (16.7 Å), whose energies are given. The vacancy is lowest at Ge1. It is 0.88 eV higher at Ge2. Energies are counted from the vacancy's lowest form. The vacancy's lowest hops are one from Ge2 to Ge2, of 3.85 Å along ⟨1 −1 0⟩, with its saddle at 4.13 eV; one from Ge1 to Ge1, of 3.84 Å along c, at 4.18 eV; one from Ge1 to Ge2, of 4.30 Å, at 4.54 eV. Of 5 candidate hops, 3 were followed to a saddle. The search dropped 2 of the 5 beforehand, for lying over about 5 eV halfway or for sliding to another resting place. As the potential relaxes them, without DFT, the hops that it followed to a saddle cross the crystal in the ab plane at 4.13 eV, which fails a check and may be far off. That figure doesn't count as a value. Every barrier, place, length and energy here, but the perfect crystal's, comes from structures that the learned potential relaxed and DFT didn't. Within one search, any second potential only recalculates the energies, with no atom moved, and its figures aren't given here."]}, "run_times": {"this_calculation": ["The learned potential PET-MAD, relaxations and nudged elastic bands for a vacancy's hops, then single points of the smaller cell in PET-OMat (53 atoms, at least 3 paths, minima and saddles relaxed again with 323 atoms): 7.0 min on 16 vCPUs (AMD EPYC)."]}}